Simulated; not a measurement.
{"material": "amorphous GaLaO₃ on 4H-SiC", "family": "amorphous insulators on GaN and silicon carbide", "design": {"channel": "4H-SiC", "host": "La", "guest": "Ga", "share": 0.5, "nitrogen": 0}, "what": "one cell of amorphous GaLaO₃", "formula": "Ga21La21O63", "method": "Quenched from the melt with the learned potential PET-MAD, which also gave the vibrations, and relaxed with its cell in r²SCAN (our DFT code). The gap with vibrations is from one snapshot, so its difference from the gap at rest is noisy. A gap is at Γ. It passes over one filled level for every 20 anions, and up to as many empty ones that are spread over fewer than ten atoms. The optical permittivity is from r²SCAN in VASP.", "check_against_measurements": {"summary": "Barriers for holes were compared with 18 photoemission values from three groups, mostly of simple oxides on GaN. A change of insulator within one group's values was 0.63 eV off, against 1.03 eV for predicting no change, but among the metal oxides alone it was hardly better than predicting no change. Barriers for electrons failed the same check (1.6 eV off, no better than no change), and oxynitrides, the interface's own dipole and the other properties are unchecked.", "properties": {"barrier for holes": {"bar": "missed, with an error in a change of 0.63 eV, where 0.5 was allowed and predicting no change gives 1.03", "least_change_taken_as_resolved": "0.65 eV"}}, "failed": {"barrier for electrons": "an error in a change of 1.63 eV, against a bar of 0.50 and 1.60 for predicting no change"}}, "known_limit": "Against 12 measured cases on GaN and SiC, ten of this method's conduction edges were within about 0.8 eV, as often high as low. MgO's was about 3 eV too low, and that of an oxide of Al and Ti 1.5 eV too high. So a change in the barrier for electrons between insulators was no better than predicting none.", "caveats": ["By our own rule, a cell is partly crystallised if its cations' strongest Bragg peak is over half a perfect crystal's. Glassy ones have 0.15 to 0.4 of it, and some lie between.", "The hybrid's gaps of these glasses can miss those of real films by about 2 eV either way. Silica's is 9.9 eV against a measured 8.9 (Afanas'ev and Stesmans, 2000), and MgO's barriers on GaN are 2.3 eV for holes and 0.1 for electrons, against a measured 1.2 and 2.8 (Supardan and colleagues, 2019)."], "quench_ps": 14.1, "partly_crystallised": false, "density_g_cm3": 5.559, "optical_permittivity_zz": 3.654, "gap_ev": {"r2scan": 3.701, "hse06": 4.748, "dielectric_dependent_pbe0": 5.705, "dielectric_dependent_pbe0_with_vibrations": 5.569}, "cations": {"Ga": {"anions_around": 4.19, "median_bond_angstrom": 1.863}, "La": {"anions_around": 6.81, "median_bond_angstrom": 2.505}}, "largest_force_left_ev_angstrom": 0.05, "structure_from_learned_potential": {"lattice_angstrom": [[11.704, 0.0, 0.0], [0.0, 11.704, 0.0], [0.0, 0.0, 11.704]], "sites_fractional": [["O", 0.4916, 0.4394, 0.4252], ["Ga", 0.3903, 0.8756, 0.364], ["Ga", 0.1114, 0.6001, 0.045], ["La", 0.8181, 0.398, 0.6615], ["Ga", 0.3746, 0.6295, 0.7237], ["O", 0.6495, 0.3014, 0.5938], ["O", 0.5059, 0.5876, 0.6399], ["Ga", 0.4806, 0.1031, 0.4458], ["O", 0.133, 0.4568, 0.9833], ["O", 0.2283, 0.3618, 0.2646], ["Ga", 0.3704, 0.5835, 0.1077], ["O", 0.4152, 0.8536, 0.5262], ["O", 0.8292, 0.0613, 0.3822], ["Ga", 0.9698, 0.4785, 0.4078], ["O", 0.0331, 0.1612, 0.2802], ["O", 0.0167, 0.8935, 0.2604], ["O", 0.5081, 0.6542, 0.0752], ["O", 0.9721, 0.4441, 0.5563], ["O", 0.4213, 0.1506, 0.5913], ["Ga", 0.0225, 0.3743, 0.8971], ["O", 0.6274, 0.7338, 0.5073], ["O", 0.1255, 0.539, 0.4232], ["Ga", 0.7422, 0.9294, 0.7687], ["O", 0.2721, 0.133, 0.8708], ["O", 0.6782, 0.0767, 0.7853], ["O", 0.0439, 0.7945, 0.5555], ["O", 0.4717, 0.2899, 0.8218], ["La", 0.6542, 0.0548, 0.2315], ["O", 0.8118, 0.7083, 0.6599], ["O", 0.4436, 0.9483, 0.9313], ["O", 0.6912, 0.4214, 0.1453], ["La", 0.0702, 0.3146, 0.1568], ["La", 0.2211, 0.8706, 0.6107], ["La", 0.569, 0.7867, 0.919], ["O", 0.775, 0.8394, 0.8918], ["O", 0.7937, 0.2058, 0.1993], ["O", 0.6928, 0.6648, 0.2633], ["O", 0.1718, 0.0851, 0.5932], ["La", 0.1793, 0.0242, 0.2557], ["O", 0.234, 0.8625, 0.3825], ["Ga", 0.754, 0.6771, 0.4115], ["La", 0.7573, 0.1247, 0.5696], ["O", 0.8719, 0.068, 0.944], ["O", 0.0665, 0.2269, 0.9658], ["O", 0.2709, 0.3397, 0.563], ["O", 0.5667, 0.2064, 0.3563], ["La", 0.469, 0.1001, 0.7957], ["Ga", 0.5666, 0.8684, 0.5667], ["O", 0.9506, 0.4765, 0.8019], ["La", 0.4293, 0.6224, 0.4474], ["La", 0.6022, 0.4618, 0.9648], ["Ga", 0.2008, 0.5074, 0.2894], ["O", 0.4742, 0.9971, 0.3229], ["O", 0.7171, 0.2828, 0.9431], ["La", 0.6713, 0.3786, 0.3772], ["La", 0.0728, 0.1206, 0.7616], ["O", 0.8286, 0.2735, 0.4582], ["Ga", 0.4488, 0.9833, 0.0896], ["O", 0.5041, 0.1272, 0.1122], ["O", 0.6016, 0.0125, 0.5171], ["La", 0.8586, 0.6468, 0.8489], ["La", 0.2939, 0.3467, 0.9012], ["O", 0.2453, 0.1826, 0.126], ["O", 0.3202, 0.1491, 0.3844], ["O", 0.603, 0.8618, 0.721], ["La", 0.0714, 0.735, 0.3661], ["Ga", 0.2708, 0.188, 0.53], ["O", 0.8406, 0.8174, 0.4326], ["O", 0.8759, 0.2128, 0.7368], ["Ga", 0.7873, 0.3085, 0.0828], ["O", 0.7927, 0.9123, 0.1899], ["O", 0.7268, 0.5395, 0.5033], ["Ga", 0.1812, 0.1192, 0.9987], ["Ga", 0.7871, 0.1667, 0.8618], ["La", 0.9197, 0.9136, 0.0388], ["Ga", 0.6664, 0.6246, 0.6311], ["Ga", 0.893, 0.8196, 0.5857], ["Ga", 0.5743, 0.7427, 0.1937], ["O", 0.3278, 0.485, 0.7654], ["O", 0.2741, 0.6576, 0.6032], ["O", 0.0811, 0.567, 0.1978], ["La", 0.1508, 0.4752, 0.6377], ["Ga", 0.8753, 0.9266, 0.3209], ["O", 0.9875, 0.6923, 0.0116], ["O", 0.3305, 0.5863, 0.2615], ["La", 0.255, 0.8528, 0.9464], ["O", 0.8563, 0.9532, 0.6611], ["O", 0.1564, 0.9205, 0.7859], ["O", 0.6943, 0.5376, 0.7667], ["O", 0.7302, 0.6117, 0.9951], ["Ga", 0.8928, 0.2073, 0.3301], ["O", 0.3153, 0.9235, 0.138], ["O", 0.1251, 0.3219, 0.7736], ["O", 0.4085, 0.4359, 0.0582], ["O", 0.5754, 0.8806, 0.113], ["La", 0.3988, 0.2709, 0.2287], ["O", 0.1121, 0.985, 0.0378], ["O", 0.8988, 0.6136, 0.3575], ["La", 0.8462, 0.5654, 0.155], ["La", 0.4693, 0.3699, 0.6277], ["O", 0.9134, 0.3948, 0.0366], ["O", 0.9247, 0.3884, 0.2882], ["O", 0.4723, 0.7563, 0.3093], ["O", 0.3923, 0.7401, 0.8286], ["O", 0.2538, 0.6638, 0.0342]]}, "structure_after_r2scan": {"lattice_angstrom": [[11.766, 0.22, 0.147], [0.22, 11.882, -0.035], [0.147, -0.035, 11.521]], "sites_fractional": [["O", 0.4888, 0.4383, 0.418], ["Ga", 0.3921, 0.8786, 0.3699], ["Ga", 0.1113, 0.602, 0.0428], ["La", 0.8181, 0.3963, 0.6581], ["Ga", 0.3717, 0.6238, 0.7269], ["O", 0.6495, 0.3038, 0.5947], ["O", 0.5049, 0.5773, 0.6411], ["Ga", 0.4825, 0.0984, 0.4487], ["O", 0.1331, 0.4593, 0.9816], ["O", 0.2309, 0.3647, 0.2626], ["Ga", 0.3681, 0.5877, 0.1084], ["O", 0.4124, 0.8623, 0.5355], ["O", 0.8272, 0.0558, 0.3773], ["Ga", 0.9652, 0.492, 0.406], ["O", 0.0343, 0.168, 0.2825], ["O", 0.0202, 0.8916, 0.2623], ["O", 0.506, 0.6538, 0.0777], ["O", 0.9703, 0.4402, 0.5508], ["O", 0.4191, 0.1514, 0.5942], ["Ga", 0.0235, 0.3789, 0.8988], ["O", 0.6203, 0.7314, 0.5131], ["O", 0.1225, 0.5407, 0.4258], ["Ga", 0.7421, 0.9318, 0.7707], ["O", 0.275, 0.1309, 0.8733], ["O", 0.6799, 0.0785, 0.7929], ["O", 0.0383, 0.7979, 0.5448], ["O", 0.4682, 0.2836, 0.8176], ["La", 0.6569, 0.0537, 0.2267], ["O", 0.8116, 0.7034, 0.6514], ["O", 0.4455, 0.9445, 0.9331], ["O", 0.692, 0.4233, 0.147], ["La", 0.0694, 0.3217, 0.1638], ["La", 0.2127, 0.8686, 0.6122], ["La", 0.5737, 0.7825, 0.9184], ["O", 0.7781, 0.841, 0.8922], ["O", 0.7965, 0.206, 0.195], ["O", 0.6934, 0.6681, 0.2625], ["O", 0.1714, 0.0813, 0.5978], ["La", 0.1776, 0.0251, 0.2605], ["O", 0.2366, 0.8676, 0.3865], ["Ga", 0.7515, 0.6809, 0.4123], ["La", 0.7527, 0.1244, 0.5685], ["O", 0.8975, 0.0611, 0.9094], ["O", 0.0678, 0.2302, 0.9746], ["O", 0.2654, 0.3349, 0.5613], ["O", 0.5679, 0.2013, 0.3597], ["La", 0.4694, 0.0952, 0.794], ["Ga", 0.5642, 0.8694, 0.5721], ["O", 0.9553, 0.4798, 0.7966], ["La", 0.4283, 0.6208, 0.4503], ["La", 0.6044, 0.4672, 0.9699], ["Ga", 0.2018, 0.5084, 0.2909], ["O", 0.4847, 0.99, 0.3279], ["O", 0.7268, 0.2814, 0.9432], ["La", 0.6734, 0.3769, 0.3722], ["La", 0.0676, 0.1215, 0.7706], ["O", 0.8266, 0.2694, 0.4531], ["Ga", 0.4513, 0.98, 0.0933], ["O", 0.505, 0.1212, 0.1134], ["O", 0.6001, 0.0123, 0.528], ["La", 0.8568, 0.6469, 0.844], ["La", 0.2956, 0.3448, 0.9028], ["O", 0.247, 0.1824, 0.1316], ["O", 0.3209, 0.1433, 0.3864], ["O", 0.603, 0.8681, 0.7276], ["La", 0.0878, 0.7347, 0.358], ["Ga", 0.2681, 0.1834, 0.5364], ["O", 0.8177, 0.8264, 0.4305], ["O", 0.8735, 0.213, 0.7254], ["Ga", 0.7931, 0.3132, 0.0826], ["O", 0.8031, 0.9185, 0.1759], ["O", 0.7259, 0.5381, 0.4958], ["Ga", 0.1839, 0.1216, 0.0042], ["Ga", 0.793, 0.1645, 0.8569], ["La", 0.9326, 0.9113, 0.0248], ["Ga", 0.6627, 0.6197, 0.629], ["Ga", 0.8858, 0.8173, 0.5769], ["Ga", 0.5716, 0.7412, 0.195], ["O", 0.3212, 0.4823, 0.7634], ["O", 0.2736, 0.6592, 0.6054], ["O", 0.082, 0.5672, 0.1977], ["La", 0.144, 0.4709, 0.6383], ["Ga", 0.874, 0.9191, 0.3155], ["O", 0.985, 0.6917, 0.0082], ["O", 0.3212, 0.5963, 0.2647], ["La", 0.2624, 0.8532, 0.951], ["O", 0.8488, 0.9504, 0.6542], ["O", 0.1538, 0.9138, 0.7962], ["O", 0.6957, 0.5412, 0.767], ["O", 0.7272, 0.6144, 0.9941], ["Ga", 0.8887, 0.1932, 0.3279], ["O", 0.3203, 0.9237, 0.1466], ["O", 0.1225, 0.3181, 0.7756], ["O", 0.4094, 0.4426, 0.0542], ["O", 0.5783, 0.8767, 0.1153], ["La", 0.3982, 0.2638, 0.2356], ["O", 0.1171, 0.99, 0.0445], ["O", 0.9029, 0.6311, 0.3606], ["La", 0.8483, 0.5712, 0.156], ["La", 0.4646, 0.3645, 0.6236], ["O", 0.9148, 0.399, 0.0341], ["O", 0.9144, 0.4093, 0.2838], ["O", 0.4691, 0.7541, 0.3138], ["O", 0.3989, 0.731, 0.8333], ["O", 0.2499, 0.6675, 0.0353]]}, "run_times": ["r²SCAN and HSE06 on the channel's crystal in our DFT code (8 atoms): 8 s on 16 vCPUs (Intel Xeon).", "melt, quench and vibrations of the glass with PET-MAD, 6 runs (105 atoms): 1,977 to 2,139 s each on 4 vCPUs (AMD EPYC).", "r²SCAN relaxation of the glass in our DFT code, 6 runs (105 atoms): 121 to 1,697 s each on 16 vCPUs (AMD EPYC).", "levels of the glass in our DFT code, once with HSE06 and twice with dielectric-dependent PBE0, 6 runs (105 atoms): 342 to 593 s each on 16 vCPUs (AMD EPYC, Intel Xeon).", "melt and quench of the insulator on the channel with PET-MAD, 10 runs (275 atoms): 693 to 1,661 s each on 16 vCPUs (AMD EPYC, Intel Xeon).", "r²SCAN relaxation of the stack in our DFT code, 10 runs (371 atoms): 341 to 852 s each on 16 vCPUs (AMD EPYC, Intel Xeon)."]}